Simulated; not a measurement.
{"material": "Al0.67Sc0.33N with B on 2.08% of the cation sites, stress-free", "series": ["Wurtzites with 1 B on cation sites, in a cell of 48 formula units, stress-free: the host changes", "Al0.67Sc0.33N with 1 X on cation sites, in a cell of 48 formula units, stress-free: the element X changes", "Al0.67Sc0.33N with n B on cation sites, in a cell of 48 formula units, stress-free: the number n changes"], "method": "Plane-wave PAW DFT in our DFT code, with static nuclei, in a neutral periodic cell of 48 formula units, Al31Sc16BN48. Structures were searched with the learned potential PET-MAD, which also proposed the steps, and relaxed on r²SCAN+rVV10's forces at the k-point (¼, ¼, ¼). Values in r²SCAN, PBEsol and LDA are each relaxed again in that functional, on its own lattice, and HSE06's are single points on the r²SCAN+rVV10 structures. Energies, gaps and charges are taken on four k-points that include Γ, after a search for lower electronic states, which also tries spin in the main method, and in the others if the gap is narrow. A gap is between the last filled and the first empty level there, a defect's included. The smooth cutoff is centred at 570 eV, or 510 eV in HSE06. The cell's size and c/a are free, and it keeps its hexagonal or cubic shape. The cations are in one fixed quasi-random arrangement. Coordinations are Hoppe's effective ones, with their weighted bond lengths. The layered structure is the wurtzite's own cell, relaxed with each column's mean buckling held at zero, so it needn't be a minimum. Rock salt and zinc blende have a quasi-random arrangement of their own. Two cells' levels are lined up by the mean electrostatic potential at their N atoms. There is no vibrational, surface or interface energy.", "known_errors": ["The checks against measurements give mean differences, for r²SCAN+rVV10 unless another method is named. Our marks were set beforehand. A value's is in brackets, and changes between compositions or stresses have to be within 50% of their size, with 80% going the right way.", "The lattice constant a, against AlScN and GaScN films: 0.8% off on 13 values (mark 1%); the changes are 31% off; 9 of 9 go the right way. This met our marks.", "The ratio c/a, against AlScN, AlBN, GaScN and ZnMgO films: 0.9% off on 20 values (mark 1.5%); the changes are 33% off; 12 of 12 go the right way. This met our marks.", "The HSE06 gap, against AlScN, AlBN, AlYN and ZnMgO films: 12% off on 13 values (mark 10%); the changes are 39% off; 7 of 8 go the right way. This missed our marks.", "The dopant's share past which rock salt is lower than wurtzite, against where it first appears in films: 33% off on 4 values (mark 25%). This missed our marks. It's 49% against 35 to 40% in AlScN, 37% against 58% in ZnMgO, and 19% against 30% in AlCrN.", "Other dopants weren't checked, nor the effects of vacancies or strain.", "VASP's r²SCAN+rVV10 differs by 1% on 7 energies (of 339 meV per formula unit on average).", "In undoped crystals, on 33 energies (of 350 meV per formula unit on average), the differences from the RPA are 3% for r²SCAN+rVV10, 5% for r²SCAN, 9% for PBEsol, 6% for LDA and 4% for HSE06.", "A doped cell's stress-free phases are searched twice, the second time harder. So a lower form may remain.", "Another quasi-random arrangement of the dopants changed 36 energies between phases by 5% on average, and 27 meV per formula unit at most."], "energy_over_the_wurtzite_phase_meV_per_formula_unit": {"layered hexagonal (held flat)": {"r²SCAN+rVV10": 90.2, "r²SCAN": 100.5, "PBEsol": 56.6, "LDA": 47.9, "HSE06": 89.4, "methods_agree_on_the_sign": "yes"}, "rock salt": {"r²SCAN+rVV10": 111.9, "r²SCAN": 155.2, "PBEsol": 38.8, "LDA": 17.0, "HSE06": 119.3, "methods_agree_on_the_sign": "yes"}, "zinc blende": {"r²SCAN+rVV10": 110.5, "r²SCAN": 109.8, "PBEsol": 103.2, "LDA": 106.9, "HSE06": 113.9, "methods_agree_on_the_sign": "yes"}}, "lowest_of_these": {"r²SCAN+rVV10": "wurtzite", "r²SCAN": "wurtzite", "PBEsol": "wurtzite", "LDA": "wurtzite", "HSE06": "wurtzite"}, "changes": {"from": "AlN with Sc on 33.3% of the cation sites, stress-free", "the layered hexagonal (held flat) phase's energy over the wurtzite phase's, in meV per formula unit": {"r²SCAN+rVV10": 14.6, "r²SCAN": 14.2, "PBEsol": 15.9, "LDA": 16.9, "HSE06": 15.3, "methods_agree_on_the_sign": "yes"}, "the rock salt phase's energy over the wurtzite phase's, in meV per formula unit": {"r²SCAN+rVV10": 10.0, "r²SCAN": 7.8, "PBEsol": 12.4, "LDA": 13.7, "HSE06": 10.3, "methods_agree_on_the_sign": "yes"}, "the zinc blende phase's energy over the wurtzite phase's, in meV per formula unit": {"r²SCAN+rVV10": 6.9, "r²SCAN": 7.7, "PBEsol": 4.3, "LDA": 3.7, "HSE06": 7.0, "methods_agree_on_the_sign": "yes"}, "the wurtzite phase's gap, in eV": {"r²SCAN+rVV10": -0.45, "r²SCAN": -0.48, "PBEsol": -0.35, "LDA": -0.33, "HSE06": -0.48, "methods_agree_on_the_sign": "yes"}, "the wurtzite phase's last filled and first empty levels, in eV": {"HSE06": [0.28, -0.2]}}, "phases": {"wurtzite": {"search": "PET-MAD relaxed 75 starts, of which 75 kept this phase, and r²SCAN+rVV10 refined 4.", "r²SCAN+rVV10": {"a_A": 3.262, "c_A": 4.958, "c_over_a": 1.52, "mean_u": 0.3963, "least_and_most_buckling_of_a_column_A": [0.3, 0.81], "volume_per_cation_site_A3": 22.85, "by_element": {"Al": {"coordination": 4.0, "bond_A": 1.905, "bader_charge_e": 2.49}, "Sc": {"coordination": 4.0, "bond_A": 2.078, "bader_charge_e": 1.88}, "B": {"coordination": 3.0, "bond_A": 1.518, "bader_charge_e": 2.24}, "N": {"coordination": 3.6, "bond_A": 1.916, "bader_charge_e": -2.28}}}, "r²SCAN": {"a_A": 3.265, "c_A": 4.977}, "PBEsol": {"a_A": 3.269, "c_A": 4.936}, "LDA": {"a_A": 3.246, "c_A": 4.881}, "gap_eV": {"r²SCAN+rVV10": 3.25, "r²SCAN": 3.27, "PBEsol": 2.84, "LDA": 2.81, "HSE06": 4.1}}, "layered hexagonal (held flat)": {"r²SCAN+rVV10": {"a_A": 3.406, "c_A": 4.32, "c_over_a": 1.268, "mean_u": 0.5, "least_and_most_buckling_of_a_column_A": [0.0, 0.0], "volume_per_cation_site_A3": 21.7, "by_element": {"Al": {"coordination": 4.4, "bond_A": 1.966, "bader_charge_e": 2.51}, "Sc": {"coordination": 4.8, "bond_A": 2.108, "bader_charge_e": 1.88}, "B": {"coordination": 3.0, "bond_A": 1.571, "bader_charge_e": 2.21}, "N": {"coordination": 4.2, "bond_A": 1.976, "bader_charge_e": -2.29}}}, "r²SCAN": {"a_A": 3.41, "c_A": 4.328}, "PBEsol": {"a_A": 3.412, "c_A": 4.303}, "LDA": {"a_A": 3.386, "c_A": 4.261}, "gap_eV": {"r²SCAN+rVV10": 1.84, "r²SCAN": 1.86, "PBEsol": 1.44, "LDA": 1.37, "HSE06": 2.67}, "last_filled_and_first_empty_levels'_shifts_from_the_wurtzite_phase_eV": {"HSE06": [1.08, -0.35]}}, "rock salt": {"search": "PET-MAD relaxed 51 starts, of which 51 kept this phase, and r²SCAN+rVV10 refined 3.", "r²SCAN+rVV10": {"a_A": 4.216, "volume_per_cation_site_A3": 18.74, "by_element": {"Al": {"coordination": 5.8, "bond_A": 2.063, "bader_charge_e": 2.52}, "Sc": {"coordination": 5.9, "bond_A": 2.161, "bader_charge_e": 1.89}, "B": {"coordination": 3.0, "bond_A": 1.497, "bader_charge_e": 2.23}, "N": {"coordination": 5.4, "bond_A": 2.053, "bader_charge_e": -2.31}}}, "r²SCAN": {"a_A": 4.223}, "PBEsol": {"a_A": 4.214}, "LDA": {"a_A": 4.179}, "gap_eV": {"r²SCAN+rVV10": 1.85, "r²SCAN": 1.88, "PBEsol": 1.38, "LDA": 1.32, "HSE06": 2.64}, "last_filled_and_first_empty_levels'_shifts_from_the_wurtzite_phase_eV": {"HSE06": [0.83, -0.63]}}, "zinc blende": {"search": "PET-MAD relaxed 51 starts, of which 51 kept this phase, and r²SCAN+rVV10 refined 2.", "r²SCAN+rVV10": {"a_A": 4.515, "volume_per_cation_site_A3": 23.02, "by_element": {"Al": {"coordination": 4.0, "bond_A": 1.909, "bader_charge_e": 2.48}, "Sc": {"coordination": 4.0, "bond_A": 2.072, "bader_charge_e": 1.86}, "B": {"coordination": 3.9, "bond_A": 1.67, "bader_charge_e": 2.15}, "N": {"coordination": 3.7, "bond_A": 1.934, "bader_charge_e": -2.27}}}, "r²SCAN": {"a_A": 4.522}, "PBEsol": {"a_A": 4.517}, "LDA": {"a_A": 4.48}, "gap_eV": {"r²SCAN+rVV10": 3.08, "r²SCAN": 3.11, "PBEsol": 2.6, "LDA": 2.59, "HSE06": 3.88}, "last_filled_and_first_empty_levels'_shifts_from_the_wurtzite_phase_eV": {"HSE06": [-0.27, -0.48]}}}, "r²SCAN+rVV10_structure_of_the_wurtzite_phase": {"cell_A": [[9.787, 0.0, 0.0], [0.0, 11.302, 0.0], [0.0, 0.0, 9.916]], "fractional_positions": {"Al": "0.0025 0.0086 0.9999; 0.1652 0.2459 0.0028; 0.9992 0.1610 0.2525; 0.9960 0.0078 0.5057; 0.1529 0.2546 0.5018; 0.9953 0.1700 0.7532; 0.1592 0.4154 0.7549; 0.1667 0.9302 0.2556; 0.9883 0.4951 0.5060; 0.9971 0.6710 0.7431; 0.1599 0.9176 0.7467; 0.3344 0.1719 0.2622; 0.5049 0.4068 0.2605; 0.5111 0.2478 0.5012; 0.3381 0.4970 0.0073; 0.5051 0.7474 0.9966; 0.5143 0.9204 0.2584; 0.5132 0.7503 0.5072; 0.5072 0.9126 0.7468; 0.8347 0.2461 0.0002; 0.6734 0.1593 0.2581; 0.6765 0.9976 0.5051; 0.8327 0.2482 0.5054; 0.6754 0.1639 0.7487; 0.8311 0.4139 0.7518; 0.6592 0.4977 0.9983; 0.8474 0.9161 0.2609; 0.6746 0.5013 0.5070; 0.8284 0.7514 0.5036; 0.6744 0.6681 0.7526; 0.8411 0.9197 0.7473", "Sc": "0.1544 0.4181 0.2373; 0.9928 0.5042 0.9879; 0.1620 0.7557 0.0156; 0.1546 0.7536 0.4656; 0.3353 0.9986 0.0008; 0.5025 0.2526 0.9999; 0.3395 0.9992 0.4862; 0.3281 0.1657 0.7340; 0.5030 0.4184 0.7383; 0.3479 0.6725 0.2412; 0.3295 0.4945 0.4864; 0.3279 0.6717 0.7413; 0.6735 0.9983 0.9953; 0.8268 0.4125 0.2469; 0.8391 0.7533 0.9985; 0.6730 0.6658 0.2467", "B": "0.9507 0.6506 0.2766", "N": "0.0019 0.0019 0.1931; 0.1650 0.2356 0.1954; 0.9939 0.1680 0.4446; 0.1417 0.4134 0.4435; 0.0001 0.0078 0.6952; 0.1460 0.2584 0.6927; 0.0002 0.1717 0.9450; 0.1750 0.4113 0.9570; 0.9806 0.5377 0.2002; 0.1790 0.7699 0.2230; 0.9709 0.6528 0.4280; 0.1513 0.9341 0.4430; 0.9955 0.5014 0.7035; 0.1486 0.7583 0.6862; 0.0023 0.6704 0.9285; 0.1564 0.9259 0.9395; 0.3436 0.0064 0.2234; 0.5057 0.2432 0.2137; 0.3307 0.1867 0.4584; 0.5192 0.4108 0.4550; 0.3353 0.9834 0.6992; 0.5163 0.2406 0.6925; 0.3244 0.1717 0.9432; 0.4970 0.4264 0.9453; 0.3440 0.4858 0.2069; 0.5162 0.7690 0.1853; 0.3492 0.6748 0.4564; 0.5240 0.9093 0.4481; 0.3153 0.4939 0.6945; 0.5175 0.7514 0.6967; 0.3406 0.6612 0.9661; 0.5036 0.9037 0.9356; 0.6795 0.9969 0.2075; 0.8356 0.2351 0.1918; 0.6726 0.1613 0.4499; 0.8294 0.4114 0.4566; 0.6734 0.9989 0.6990; 0.8339 0.2503 0.6964; 0.6783 0.1705 0.9378; 0.8172 0.4082 0.9472; 0.6509 0.4913 0.1894; 0.8640 0.7482 0.2136; 0.6698 0.6641 0.4548; 0.8398 0.9164 0.4526; 0.6831 0.5087 0.6961; 0.8344 0.7540 0.6965; 0.6630 0.6593 0.9472; 0.8515 0.9246 0.9367"}}, "run_times": ["one phase's search with PET-MAD, and its r²SCAN+rVV10 relaxations in our DFT code, 6 runs (96 atoms): 103 to 364 s each on 8 vCPUs (AMD EPYC).", "one route's r²SCAN+rVV10 relaxations and elastic bands in our DFT code, with starts and steps from PET-MAD (96 atoms): 1,595 s on 8 vCPUs (AMD EPYC).", "r²SCAN+rVV10 single points in our DFT code, with a search for lower electronic states and Bader charges (96 atoms): 430 s on 16 vCPUs (AMD EPYC).", "the phases, bands and saddle relaxed again in r²SCAN, in our DFT code, with steps from PET-MAD (96 atoms): 633 s on 8 vCPUs (AMD EPYC).", "r²SCAN single points in our DFT code, with a search for lower electronic states (96 atoms): 121 s on 16 vCPUs (AMD EPYC).", "the phases, bands and saddle relaxed again in PBEsol, in our DFT code, with steps from PET-MAD (96 atoms): 410 s on 8 vCPUs (AMD EPYC).", "PBEsol single points in our DFT code, with a search for lower electronic states (96 atoms): 64 s on 16 vCPUs (AMD EPYC).", "the phases, bands and saddle relaxed again in LDA, in our DFT code, with steps from PET-MAD (96 atoms): 435 s on 8 vCPUs (AMD EPYC).", "LDA single points in our DFT code, with a search for lower electronic states (96 atoms): 44 s on 16 vCPUs (AMD EPYC).", "HSE06 single points in our DFT code, with a search for lower electronic states (96 atoms): 34 s on one H200."]}